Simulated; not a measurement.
{"formula": "Gd2O2Te", "space_group": "I4/mmm", "property": "phonon spectrum", "method": {"name": "harmonic phonons by finite displacements in r²SCAN", "program": "The DFT code for the forces and phonopy 4.13 for the interpolation, with our own scripts for the force constants and sums", "known_error": "In our tests of r²SCAN on magnetic insulators, mostly with a U, the highest optical frequency at Γ, without any longitudinal shift, was typically 1% from the measured one and at worst 35% (17 crystals), and the entropy, which lacks the spins' part, up to 22% too low (4)."}, "notes": ["The force constants are from frozen waves at 8 distinct wavevectors, on a superlattice that is at least 11 Å across.", "Its magnetic state has less symmetry than its space group, as has any distortion that comes with it, which can split modes, and where it makes two kinds of one named point, the softer is listed.", "The LO–TO splitting is from Born charges and ε∞ found by perturbation theory with PBEsol, on the crystal as relaxed in PBEsol, so the longitudinal modes and the highest frequency are less sure than the rest.", "The optical frequencies at Γ are without the shift of the longitudinal modes.", "The sums over the modes are given whether or not the crystal survives to each temperature, and leave out anharmonicity, thermal expansion and the spins' part.", "An instability between the calculated wavevectors could be missed, as could a weak one to a uniform strain.", "The Debye temperature is that of a Debye spectrum with the same mean frequency, and can lie far from the usual one, which rests on the sound waves.", "The dispersion's lines are in the reciprocal axes of the conventional cell, and run from Γ up to the wave that doubles the primitive cell. A point with * is interpolated, which is least sure for the lowest branches, and can make a real mode imaginary. At ζ = 0 the longitudinal modes have their shift for that direction. The moments make some equivalent directions unlike. Each line is only one of those, and its indices don't say which.", "Wavevectors q are in the reciprocal axes of the conventional cell.", "The values leave out spin–orbit coupling.", "The remaining notes are on the crystal's structure and ground state.", "The gap in r²SCAN is typically 20 to 30% too narrow, by our tests.", "r²SCAN can choose the wrong magnetic order, or give one to a crystal that really has none."], "caution": "The crystal's structure or ground state is in some doubt; see the notes after the results.", "structure": {"cell": {"a": 3.963, "c": 12.617}, "sites": [["Gd", "4e", 0, 0, 0.3388], ["O", "4d", 0, 0.5, 0.25], ["Te", "2a", 0, 0, 0]], "relaxed_in": "r²SCAN", "starting_structure": "a measured one from the Crystallography Open Database"}, "values": {"has_imaginary_modes": false, "highest_frequency_cm-1": 573, "optical_frequencies_at_gamma_cm-1": [66, 66, 102, 118, 118, 187, 342, 342, 348, 433, 490, 491], "highest_longitudinal_frequency_at_gamma_cm-1": 532, "frequencies_at_zone_boundary_cm-1": {"q = (1/2, 0, 1/2)": [20, 83, 89, 93, 98, 100, 110, 174, 189, 356, 368, 424, 426, 492, 504], "q = (0, 0, 1)": [32, 32, 58, 58, 87, 104, 117, 117, 181, 345, 345, 348, 490, 490, 543], "q = (1/2, 1/2, 0)": [86, 91, 96, 107, 111, 118, 134, 194, 198, 317, 323, 323, 324, 563, 573]}, "dispersion_cm-1": {"(ζ, 0, 0)": {"ζ = 0": [0, 0, 0, 66, 91, 102, 118, 118, 187, 342, 348, 433, 449, 490, 491], "ζ = 1/4*": [38, 42, 74, 85, 98, 108, 113, 147, 178, 345, 370, 398, 473, 473, 505], "ζ = 1/2*": [20, 77, 91, 95, 98, 100, 111, 173, 189, 361, 363, 423, 427, 495, 501], "ζ = 3/4*": [50, 67, 71, 77, 94, 97, 111, 163, 172, 346, 368, 437, 439, 473, 510], "ζ = 1": [32, 32, 58, 58, 87, 104, 117, 117, 181, 345, 345, 348, 490, 490, 543]}, "(ζ, ζ, 0)": {"ζ = 0": [0, 0, 0, 66, 91, 102, 118, 118, 187, 342, 348, 433, 449, 490, 491], "ζ = 1/8*": [21, 42, 59, 72, 99, 103, 120, 132, 180, 332, 351, 412, 472, 474, 508], "ζ = 1/4*": [50, 75, 84, 86, 94, 118, 123, 161, 182, 320, 347, 377, 422, 522, 534], "ζ = 3/8*": [84, 89, 91, 95, 99, 124, 125, 188, 192, 314, 334, 341, 357, 555, 560], "ζ = 1/2": [86, 91, 96, 107, 111, 118, 134, 194, 198, 317, 323, 323, 324, 563, 573]}, "(0, 0, ζ)": {"ζ = 0": [0, 0, 0, 66, 66, 118, 118, 127, 187, 342, 342, 348, 490, 491, 532], "ζ = 1/4*": [11, 11, 27, 65, 65, 118, 118, 125, 186, 342, 343, 348, 490, 491, 534], "ζ = 1/2*": [21, 21, 52, 63, 63, 118, 118, 121, 184, 343, 344, 348, 490, 490, 538], "ζ = 3/4*": [29, 29, 60, 60, 74, 112, 117, 117, 182, 344, 345, 348, 490, 490, 541], "ζ = 1": [32, 32, 58, 58, 87, 104, 117, 117, 181, 345, 345, 348, 490, 490, 543]}}, "density_of_states": {"bin_width_cm-1": 40, "percent_of_modes": [2, 12, 29, 6, 11, 0, 0, 1, 13, 6, 4, 4, 6, 5, 1]}, "mean_frequency_cm-1": 234, "mean_frequency_by_element_cm-1": {"Gd": 129, "O": 413, "Te": 84}, "debye_temperature_of_the_mean_frequency_K": 448, "widest_gap_cm-1": 116, "branch_groups": [{"branches": 9, "range_cm-1": [0, 198], "kinetic_energy_percent": {"Gd": 65, "Te": 33}}, {"branches": 6, "range_cm-1": [314, 573], "kinetic_energy_percent": {"O": 97}}], "zero_point_energy_meV_per_atom": 43.5, "vibrational_free_energy_meV_per_atom": {"50 K": 43, "100 K": 39, "200 K": 21, "298 K": -7, "600 K": -130, "1000 K": -353}, "vibrational_entropy_J_per_K_mol_atoms": {"50 K": 4.2, "100 K": 11.4, "200 K": 22.6, "298 K": 30.7, "600 K": 46.9, "1000 K": 59.3}, "isochoric_heat_capacity_J_per_K_mol_atoms": {"50 K": 7.5, "100 K": 13.2, "200 K": 19.1, "298 K": 21.7, "600 K": 24.0, "1000 K": 24.6}, "isochoric_specific_heat_at_298_K_J_per_g_K": 0.229, "mean_on_site_force_constant_N_per_m": {"Gd": 192, "O": 169, "Te": 59}, "rms_displacement_along_one_axis_at_298_K_Å": {"Gd": 0.075, "O": 0.081, "Te": 0.111}, "rms_displacement_along_one_axis_at_0_K_Å": {"Gd": 0.032, "O": 0.054, "Te": 0.042}, "rms_displacement_by_axis_at_298_K_Å": {"Gd": {"c": 0.079, "perpendicular to c": 0.073}, "O": {"c": 0.093, "perpendicular to c": 0.075}, "Te": {"c": 0.094, "perpendicular to c": 0.118}}}, "ground_state": {"method": "r²SCAN", "program": "dft", "energy_above_hull_meV_per_atom": 0, "magnetic_order": "antiferromagnetic"}, "notes_on_the_results": {"notes": ["The zone's boundary is listed only where a wave doubles the cell. The softest mode there has 100% of its kinetic energy on Te, and moves the atoms mostly perpendicular to c. Te moves furthest.", "The forces are those of its calculated antiferromagnetic order at 0 K.", "The remaining notes are on the crystal's structure and ground state.", "In rougher runs, whose k-points may differ, another magnetic order lies only 0.4 meV per Gd above the one that is given, and has a gap in r²SCAN that is about 0.3 eV narrower."]}, "run_times": {"this_property": ["r²SCAN single point (10 atoms, 128 k-points, spin-polarised): 22 s on 4 vCPUs (AMD EPYC).", "r²SCAN single point, 35 runs (spin-polarised): from 14 s (10 atoms, 128 k-points) to 57 s (20 atoms, 64 k-points) on 16 vCPUs (AMD EPYC), summing to 20 min.", "PBEsol single point, 2 runs (10 atoms, spin-polarised): 8 s (48 k-points) and 18 s (200 k-points) on 4 vCPUs (AMD EPYC).", "PBEsol relaxation (10 atoms, 48 k-points, spin-polarised, 6 steps): 15 s on 4 vCPUs (AMD EPYC).", "PBEsol single point with band energies (10 atoms, 200 k-points, bands at 63 k-points, spin-polarised): 11 s on 16 vCPUs (AMD EPYC).", "PBEsol single point with band energies (10 atoms, 200 k-points, bands at 22 k-points, spin-polarised): 18 s on 4 vCPUs (AMD EPYC).", "PBEsol DFPT permittivity and Born charges with their ground state (10 atoms, 144 k-points, 1,600-point k-mesh for the field's response in a reduced basis, spin-polarised): 5.8 min on 16 vCPUs (AMD EPYC).", "phonopy, phonon spectrum and thermal properties from given force constants (5 atoms): 2 s on 4 vCPUs (Intel Xeon).", "phonopy, phonon density of states from given force constants (5 atoms): 1 s on 4 vCPUs (Intel Xeon).", "phonopy, phonon dispersion from given force constants (5 atoms): 2 s on 4 vCPUs (Intel Xeon).", "Together these used 6.9 vCPU-hours."]}}